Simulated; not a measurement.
{"formula": "Sr2EuCu2NbO8", "space_group": "I4/mcm", "property": "relaxed structure and formation energy", "method": {"name": "r²SCAN", "program": "dft", "known_error": "On oxides and halides in our tests, it missed measured formation enthalpies by 0.07 eV per atom and volumes by 1% on average. Its competing phases and elements may have used any of our builds. Put on one zero, their energies agreed within 0.13 meV per atom in nine of ten, but about one magnetic run in fifty ended in another state."}, "notes": ["A learned potential took the relaxation's first steps, and DFT finished it. No distortion of lower symmetry was looked for, except any that an order of spins or orbitals brings, so the crystal may be unstable against one.", "The hull is built from a list of measured and predicted phases of these elements, in the same method. Most of those were relaxed by a learned potential and then loosely by DFT, which in a few left the potential's cell as it was.", "In our tests the cohesive energies of 22 transition metals missed by 0.4 eV per atom on average, and a compound carries its elements' errors in proportion.", "A label such as O1 counts that element's sites, in the structure's order.", "Our list of phases has no other structure of this formula, so none was compared.", "r²SCAN puts Eu's filled 4f levels too high, which narrows the gap of a compound of divalent Eu or closes it, and its volume can be 5% too small. It also binds trivalent Eu too weakly, by about 0.6 eV for each Eu atom beyond its usual error, in our test against measurement. r²SCAN binds monovalent Cu in oxides too weakly against divalent Cu and the metal, by about 0.1 eV for each Cu atom in our test against measurement. So it makes Cu₂O unstable against CuO and Cu, though the real one is stable.", "Beside the open 4f shell of trivalent Ce, Eu or Yb, the gap in r²SCAN usually opens at the 4f levels, and was 4 to 8 times too narrow in our tests on five oxides.", "r²SCAN can choose the wrong magnetic order, or give one to a crystal that really has none."], "caution": "Some of these results are doubtful; see the notes after them.", "values": {"formation_energy_eV_per_atom": -2.509, "energy_above_hull_meV_per_atom": 0, "cohesive_energy_eV_per_atom": 5.56, "band_gap_eV": 0.21, "gap_is_direct": false, "least_direct_gap_eV": 0.31, "density_g_per_cm3": 6.45, "volume_Å3_per_atom": 12.42, "magnetic_order": "ferrimagnetic", "kind_of_order_is_decided_in_this_method": false, "net_moment_μB_per_formula_unit": 6.0, "dimensions_of_bonding": 3, "is_polar": false, "nearest_neighbours_Å": {"Cu–O": 1.94, "Nb–O": 1.95, "Eu–O": 2.44, "Sr–O": 2.72}, "neighbours": {"Sr": "10 O at 2.72 to 2.78 Å [2 more O at 3.38 Å]", "Eu": "8 O (4 at 2.44 and 4 at 2.46 Å) [EuO₈ cube]", "Cu": "5 O (4 at 1.94 and 1 at 2.24 Å) [CuO₅ square pyramid]", "Nb": "6 O (2 at 1.95 and 4 at 2.00 Å) [NbO₆ octahedron]", "O1": "1 Nb at 1.95 Å, 1 Cu at 2.24 Å (Nb–O–Cu 180°) and 4 Sr at 2.76 Å", "O2": "2 Nb at 2.00 Å (150° apart) and 2 Sr at 2.72 Å", "O3": "2 Cu at 1.94 Å (172° apart), 2 Eu at 2.44 and 2.46 Å and 2 Sr at 2.77 and 2.78 Å"}, "shortest_distances_of_other_pairs_Å": {"Eu–Cu": 3.19, "Cu–Cu": 3.28, "Sr–Cu": 3.3, "Sr–Eu": 3.5, "Sr–Nb": 3.59, "Sr–Sr": 3.86, "Eu–Eu": 3.86, "Nb–Nb": 3.86}, "lowest_mixture_of_other_formulas": [{"formula": "Sr5Nb4O15", "space_group": "P-3c1", "share_of_atoms": 0.429, "formation_energy_eV_per_atom": -3.215, "structure_is_from": "the Materials Project"}, {"formula": "Eu2CuO4", "space_group": "I4/mmm", "share_of_atoms": 0.25, "formation_energy_eV_per_atom": -2.476, "structure_is_from": "the Materials Project"}, {"formula": "SrCuO2", "space_group": "Cmcm", "share_of_atoms": 0.214, "formation_energy_eV_per_atom": -1.941, "structure_is_from": "the Materials Project"}, {"formula": "CuO", "space_group": "C2/c", "share_of_atoms": 0.107, "formation_energy_eV_per_atom": -0.771, "structure_is_from": "the Materials Project"}], "energy_above_that_mixture_meV_per_atom": -13}, "structure": {"cell": {"a": 5.461, "c": 23.326}, "sites": [["Sr", "8g", 0, 0.5, 0.0998], ["Eu", "4b", 0, 0.5, 0.25], ["Cu", "8f", 0, 0, 0.1796], ["Nb", "4c", 0, 0, 0], ["O", "8f", 0, 0, 0.0836], ["O", "8h", 0.1831, 0.6831, 0], ["O", "16l", 0.2487, 0.7487, 0.3146]], "relaxed_in": "r²SCAN", "before_relaxation": {"source": "a calculated one from the Materials Project", "space_group": "I4/mcm", "cell": {"a": 5.514, "c": 23.706}, "sites": [["Sr", "8g", 0, 0.5, 0.1], ["Eu", "4b", 0, 0.5, 0.25], ["Cu", "8f", 0, 0, 0.1784], ["Nb", "4c", 0, 0, 0], ["O", "8f", 0, 0, 0.0837], ["O", "8h", 0.1806, 0.6806, 0], ["O", "16l", 0.2483, 0.7483, 0.3157]]}}, "notes_on_the_results": {"notes": ["Through its 10 O, Sr shares faces with 4 Sr, 1 Eu and 4 Cu, edges with 1 Sr and 4 Nb, and corners with 4 Sr and 4 Eu. Through its 8 O, Eu shares faces with 2 Sr, edges with 4 Eu and 8 Cu, and corners with 8 Sr. Through its 5 O, Cu shares faces with 4 Sr, edges with 4 Eu, and corners with 4 Cu (Cu–O–Cu 172°) and 1 Nb. Through its 6 O, Nb shares edges with 8 Sr, and corners with 2 Cu and 4 Nb (Nb–O–Nb 150°).", "The formation energy is relative to fcc Sr (ferromagnetic in r²SCAN, unlike the real metal; the moments lower that metal by about 8 meV per Sr atom), distorted bcc Eu (antiferromagnetic in r²SCAN), fcc Cu, bcc Nb and O₂ molecules.", "The relaxed crystal is itself among the listed phases, one from the Materials Project, and the Materials Project or the COD lists a sample in its space group.", "Its Eu has a moment of about 6 μB, which marks it as trivalent, or nearly so. The real trivalent ion has no moment in its ground state, since its orbital moment, which is left out here, cancels its spin. r²SCAN also puts its one empty majority-spin 4f level at or just above the Fermi level, which closes any real gap or makes it far too narrow.", "The magnetic order is undecided, since the states that were compared may fill their orbitals differently.", "The band gap is indirect, from a point near k = (0.49, 0, 0.16) to the zone-boundary point k = (0, 0, 1). Both edges of the gap belong to the majority spin. The least direct gap within one spin lies at a point near k = (0.47, 0, 0). Here k is in the reciprocal axes of the conventional cell."]}, "run_times": {"relaxation_and_ground_state": ["The learned potential PET-OMat, first guess at the structure, which DFT may not use (28 atoms): 12 s on 4 vCPUs (AMD EPYC).", "r²SCAN single point, 8 runs (28 atoms, spin-polarised): from 18 s (25 k-points) to 96 s (64 k-points, light settings) on 4 vCPUs (AMD EPYC), summing to 5.4 min.", "r²SCAN single point, 15 runs (spin-polarised): from 12 s (28 atoms, 75 k-points, light settings) to 1.9 min (56 atoms, 32 k-points, light settings) on 16 vCPUs (AMD EPYC), summing to 6.9 min.", "r²SCAN relaxation, 4 runs (28 atoms, spin-polarised): from 42 s (147 k-points, 5 steps) to 66 s (147 k-points, 6 steps) on 16 vCPUs (AMD EPYC), summing to 3.4 min.", "r²SCAN single point (28 atoms, 64 k-points, spin-polarised, light settings): 1.8 min on 16 vCPUs (AMD EPYC).", "r²SCAN single point with band energies, 4 runs (28 atoms, 147 k-points, spin-polarised): from 26 s (bands at 8 k-points) to 46 s (bands at 27 k-points) on 16 vCPUs (AMD EPYC), summing to 2.4 min.", "Together these used 4.3 vCPU-hours."]}}